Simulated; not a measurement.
{"formula": "YBi3O6", "space_group": "R-3", "property": "band gap under pressure", "method": {"name": "r²SCAN, from cells of slightly less and more volume with the shape and atoms relaxed, at 0 K", "program": "dft", "known_error": "In our tests of r²SCAN on nine mostly stiff crystals without moments, the gap's dE/d ln V was on average 1.0 eV from the measured one and its dE/dP 7 meV per GPa, though a soft crystal's error per GPa can be many times that."}, "notes": ["The slopes leave out spin–orbit coupling, which can change them.", "The remaining notes are on the crystal's structure and ground state.", "With spin–orbit coupling a gap in r²SCAN is usually too narrow, so it needn't be nearer the real one than the gap without."], "caution": "Some of these results are doubtful; see the notes after them.", "values": {"gap_slope_with_pressure_meV_per_GPa": null, "gap_slope_with_log_volume_eV": null, "least_direct_gap_slope_with_log_volume_eV": 2.02, "hydrostatic_bulk_modulus_GPa": 53.5}, "structure": {"cell": {"a": 10.379, "c": 11.126}, "sites": [["Y", "3a", 0, 0, 0], ["Y", "3b", 0, 0, 0.5], ["Bi", "18f", 0.0496, 0.2561, 0.2078], ["O", "18f", 0.0212, 0.1739, 0.8649], ["O", "18f", 0.0517, 0.2044, 0.3917]], "relaxed_in": "r²SCAN", "starting_structure": "a calculated one from the Materials Project"}, "ground_state": {"method": "r²SCAN", "program": "dft", "energy_above_hull_meV_per_atom": 88, "band_gap_eV": 2.84, "band_gap_with_spin_orbit_eV": 2.59, "magnetic_order": "none"}, "notes_on_the_results": {"notes": ["With 2% less and more volume (steps of 0.02 in ln V), and the shape and atoms relaxed, the pressure changes by +1.14 and −0.99 GPa, which is a bulk modulus of 53.5 GPa. Each 1% of volume changes a by 0.40% and c by 0.21%.", "The r²SCAN gap changes by −89 meV when squeezed and by +74 meV when stretched. Those make no single slope, as the top of the valence bands moves to another k-point when squeezed. The squeezed side alone gives a dE/d ln V of 4.47 eV and the stretched side 3.72, and neither counts as a result.", "The least direct gap changes by −39 meV when squeezed and by +42 meV when stretched, so its dE/d ln V is 2.02 eV and its dE/dP is −37.7 meV per GPa.", "The remaining notes are on the crystal's structure and ground state.", "Without spin–orbit coupling, a wide gap in r²SCAN of an oxide of Bi is typically within about 10% of the measured edge of absorption."]}, "run_times": {"this_property": ["r²SCAN relaxation in a fixed cell, 5 runs (20 atoms, 128 k-points): from 12 s (3 steps) to 29 s (6 steps) on 16 vCPUs (AMD EPYC), summing to 1.7 min.", "r²SCAN single point with band energies, 3 runs (20 atoms, 32 k-points, bands at 28 k-points): 9 to 10 s each on 16 vCPUs (AMD EPYC), summing to 29 s.", "Together these used 35 vCPU-minutes."]}}